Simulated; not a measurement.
{"formula": "TmCoO3", "space_group": "Pnma", "property": "Bader charges", "method": {"name": "r²SCAN+U (U = 2.3 eV on Co), with Bader's analysis of the density", "program": "our DFT code", "known_error": "In our tests on ten compounds of lanthanides with 4f in the core, our DFT code's charge on the lanthanide was 0.03 to 0.08 e higher than VASP's, and no other element's differed by more."}, "notes": ["A Bader charge is not an oxidation state: in a salt it's usually smaller, and in an alloy it also counts how the atoms share the space.", "Our own script averages the atoms' charges, and gives any maximum of the density on a bond between two like atoms of a non-metal or metalloid to those atoms.", "The remaining notes are on the crystal's structure and ground state.", "Tm is calculated as trivalent, with its 4f electrons held in the core, so their moment and levels are left out. Its PAW file is pslibrary's, regenerated with an added f projector that was set by agreement with VASP.", "Tm's empty 4f level may really lie below the conduction band, and narrow the gap.", "In a compound of low-spin Fe, Co or Ni without moments, the gap in r²SCAN+U can be too wide as well as too narrow."], "structure": {"cell": {"a": 5.397, "b": 7.281, "c": 5.057}, "sites": [["Tm", "4c", 0.0756, 0.25, 0.4783], ["Co", "4a", 0, 0, 0], ["O", "4c", 0.468, 0.25, 0.6068], ["O", "8d", 0.1968, 0.553, 0.6901]], "relaxed_in": "r²SCAN+U (U = 2.3 eV on Co)", "starting_structure": "a measured one from the Crystallography Open Database"}, "values": {"mean_charges_e": {"Tm": 2.21, "Co": 1.49, "O": -1.24}, "mean_basin_volumes_Å3": {"Tm": 11.3, "Co": 7.1, "O": 10.4}}, "ground_state": {"method": "r²SCAN+U", "program": "our DFT code", "energy_above_hull_meV_per_atom": 1, "magnetic_order_without_4f_moments": "none"}, "run_times": {"this_property": ["Our DFT code, r²SCAN+U single point with Bader charges (20 atoms, 200 k-points): 72 s on 4 vCPUs (Intel Xeon)."]}}